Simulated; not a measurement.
{"formula": "Ti4V2Ga3C3", "space_group": "C2/c", "property": "orbital make-up of the electronic states", "method": {"name": "r²SCAN, with Löwdin's projections of the states", "program": "our DFT code", "known_error": "In our tests on 61 crystals, our DFT code and VASP agreed within 0.05 eV on a centre and 1 point on a share nine times in ten, but another choice of orbitals often changes a share by 10 to 60% of itself, and typically moves a centre by 0.1 eV, or by 0.3 for an early metal's d and 0.7 for a metal's p."}, "notes": ["Our DFT code projects the states on free atoms' orbitals, made orthogonal by Löwdin's method, and our own script averages over energy, so counts and shares are approximate.", "A shell's centre is the mean energy of the middle 80% of its filled states, over all its element's atoms, and its marks are the means around their 10% and 90% points. Its count includes its share of the bonds, so a formally empty shell has one too.", "Energies are from the Fermi level, and states are counted down to −17 eV. A shell may have gaps between its marks, so its centre is a mean and needn't be a level. Weight in a distant band can pull a mark far out, and the centre too.", "Densities of states are of both spins, and are converged to about 5%, except beside narrow peaks and in dips. Those at the Fermi level are averaged over about 0.1 eV, so beside a steep edge they take in its tail.", "The rest of the states lies in shells that aren't named, such as most elements' outer s, or in no orbital, as between the atoms. Most metals' empty p shells aren't projected on, so their neighbours' counts and shares take in part of that weight."], "values": {"filled_shells": {"Ti 3d": {"electrons_per_atom": 2.8, "centre_eV": -2.49, "lower_mark_eV": -6.8, "upper_mark_eV": -0.5}, "V 3d": {"electrons_per_atom": 3.8, "centre_eV": -2.46, "lower_mark_eV": -6.1, "upper_mark_eV": -0.5}, "Ga 4s": {"electrons_per_atom": 1.2, "centre_eV": -6.19, "lower_mark_eV": -9.1, "upper_mark_eV": -2.7}, "Ga 4p": {"electrons_per_atom": 2.3, "centre_eV": -2.9, "lower_mark_eV": null, "upper_mark_eV": -1.0}, "C 2p": {"electrons_per_atom": 3.3, "centre_eV": -3.92, "lower_mark_eV": -5.3, "upper_mark_eV": -2.7}}, "states_at_the_fermi_level_per_eV_per_atom": 0.44, "mean_states_per_eV_per_atom_in_ranges_from_the_fermi_level": {"−1.5 to 0 eV": 0.49, "−0.3 to 0 eV": 0.39, "0 to 0.3 eV": 0.41, "0 to 1.5 eV": 0.58}, "shares_at_the_fermi_level_percent": {"Ti 3d": 50, "V 3d": 38, "Ga 4p": 6, "C 2p": 2, "Ga 4s": 1, "the rest": 4}, "states_at_the_fermi_level_per_eV_per_atom_of_its_element": {"Ti 3d": 0.66, "V 3d": 1.02, "Ga 4s": 0.013, "Ga 4p": 0.11, "C 2p": 0.027}}, "structure": {"cell": {"a": 9.05, "b": 5.228, "c": 13.423, "beta": 103.02}, "sites": [["Ti", "8f", 0.1135, 0.0799, 0.0897], ["Ti", "8f", 0.2183, 0.0851, 0.4102], ["V", "8f", 0.0584, 0.4152, 0.9203], ["Ga", "4e", 0, 0.8915, 0.25], ["Ga", "8f", 0.154, 0.4291, 0.2491], ["C", "4c", 0.25, 0.25, 0], ["C", "8f", 0.0818, 0.2543, 0.5]], "relaxed_in": "r²SCAN", "starting_structure": "a calculated one from the Open Quantum Materials Database"}, "ground_state": {"method": "r²SCAN", "program": "our DFT code", "energy_above_hull_meV_per_atom": 0, "magnetic_order": "none"}, "notes_on_the_results": {"notes": ["Part of Ga 4p lies far down, among the s bands, which pull its lower mark down to −7.5 eV, so that isn't given as a value.", "Within 1.5 eV of the Fermi level the density of states, per eV and atom and averaged over about 0.1 eV, is highest (0.96) at the lower end of that range. Within 1.5 eV of the Fermi level it is lowest (0.33) at −0.35 eV."]}, "run_times": {"this_property": ["Our DFT code, r²SCAN single point with density of states (24 atoms, 8×8×8 k-mesh, 15×15×15 k-mesh for the density of states): 8.9 min on 16 vCPUs (Intel Xeon)."]}}